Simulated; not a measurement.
{"formula": "SrMn2Si2", "space_group": "I4/mmm", "property": "magnetocrystalline anisotropy and orbital moments", "method": {"name": "r²SCAN with spin–orbit coupling, in the projected form, by second variation, summed by tetrahedra", "program": "dft", "known_error": "On 20 ferromagnetic metals in our tests, given their measured structures and orders, it had the measured easy direction for 16 and the anisotropy constant within a factor of two for 10, but another order can reverse its sign. r²SCAN has no unique form for spins that can tilt. On 60 random magnets with small cells, in the DFT code but with smearing, older PAW data and coarser k-meshes, the spin–orbit part in its multicollinear form, which we trust less, differed from the projected form's by a median of 21%, and had the other sign for 6. In the projected form, second variation came within 10% of self-consistent runs for 56 of the 58 of those that had both."}, "notes": ["These values belong to the calculated collinear order, which may well not be the real one, and another order would have others.", "In the calculated order, spins are opposed in all of the Mn–Mn pairs at 3.01 Å and in none at 4.25 Å. The real crystal's pattern can be another.", "The anisotropy is for 0 K, and includes the dipolar energy. We haven't tested the orbital moments against measurements.", "The remaining notes are on the crystal's structure and ground state.", "r²SCAN can give a metal moments that are too large, or that the real one lacks, and can choose the wrong order.", "r²SCAN's large moments on Mn made several metals' volumes over 5% too large in our tests."], "values": {"anisotropy_constant_MJ_per_m3": 0.33, "anisotropy_energy_meV_per_magnetic_atom": 0.098, "easy_axis": "c", "direction_is_clear_of_the_k_point_error": true, "orbital_moments_μB": {"spins along c": {"Mn": 0.008}, "spins along a": {"Mn": 0.011}}}, "structure": {"cell": {"a": 4.253, "c": 10.524}, "sites": [["Sr", "2a", 0, 0, 0], ["Mn", "4d", 0, 0.5, 0.25], ["Si", "4e", 0, 0, 0.3805]], "relaxed_in": "r²SCAN", "starting_structure": "a calculated one from the Open Quantum Materials Database"}, "ground_state": {"method": "r²SCAN", "program": "dft", "energy_above_hull_meV_per_atom": 0, "magnetic_order": "antiferromagnetic"}, "notes_on_the_results": {"notes": ["Spin–orbit coupling is added to the collinear state by second variation. In r²SCAN the spin moments within atomic spheres are Mn ±3.66 μB.", "The easy axis is c. Spins at right angles to it, along a, cost 0.098 meV per magnetic atom more, so K = 0.329 MJ/m³, to within about 0.033 from the k-points and how they are summed.", "In meV per magnetic atom, the energy along a less that along c is made of +0.041 from spin–orbit coupling in second variation with smearing, +0.003 from removing the smearing and +0.054 from the dipolar fields between the atoms (without a sample's shape). Half the change in each element's spin–orbit energy is Sr +0.002, Mn +0.031, Si +0.006. That splits what two elements cause together equally between them, and would add up to the first part if second order were exact.", "Orbital moments are means over a site's atoms, projected on orthogonalised (Löwdin) atomic orbitals, in second variation, and positive where parallel to the atom's spin.", "The dipolar part is summed over the spin density of the run without spin–orbit coupling. It leaves out each atom's field on itself, taking an atom to be all the points that lie nearest to it. With touching spheres as the atoms, it would be +0.055 meV per magnetic atom, in place of +0.054.", "In its projected form, r²SCAN sees the spin density only along the direction that is being tested, so a tilt of the spins away from that direction has no exchange field.", "The finest k-mesh has 3,456 points. The directions' energies are summed on it by tetrahedra, which have no smearing but converge more slowly with the k-mesh. The density, the spin and orbital moments and the elements' shares have a Gaussian smearing of 0.1 eV. The PAW data and the cutoff, of 528 eV, are the defaults of the DFT code."]}, "run_times": {"this_property": ["r²SCAN single point (5 atoms, 432 k-points, spin-polarised): 17 s on 4 vCPUs (Intel Xeon).", "NumPy and SciPy, dipolar sum over the spin density: 3 s on 4 vCPUs (Intel Xeon).", "r²SCAN single point with force-theorem magnetic anisotropy, continued from the converged state (5 atoms, 432 k-points, 3,456-point k-mesh for the non-self-consistent bands, spin-polarised): 2.1 min on 4 vCPUs (Intel Xeon).", "Together these used 9.7 vCPU-minutes."]}}